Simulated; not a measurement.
{"formula": "ScCo5", "space_group": "F-43m", "property": "magnetocrystalline anisotropy and orbital moments", "method": {"name": "r²SCAN with spin–orbit coupling, by second variation with a local stand-in for r²SCAN's exchange–correlation kernel in the spins' response", "program": "dft", "known_error": "We haven't tested its orbital moments against measurements."}, "notes": ["Orbital moments are means over a site's atoms, within atomic spheres, in second variation, and positive where parallel to the atom's spin.", "The finest k-mesh has 512 points, with 54 empty bands and a smearing of 0.1 eV.", "An element's sites are numbered as they come in the structure.", "The remaining notes are on the crystal's structure and ground state.", "r²SCAN puts the magnetic metals Cr, Fe and Co too low in energy beside many of their compounds, so one that has been made can seem unstable, most of all where that element is among its competing phases.", "r²SCAN can give a metal moments that are too large, or that the real one lacks, and can choose the wrong order."], "structure": {"cell": {"a": 6.699}, "sites": [["Sc", "4a", 0, 0, 0], ["Co", "4c", 0.25, 0.25, 0.25], ["Co", "16e", 0.6251, 0.6251, 0.6251]], "relaxed_in": "r²SCAN", "starting_structure": "a calculated one from the Alexandria database"}, "values": {"anisotropy_constant_MJ_per_m3": null, "spin_magnetisation_T": 1.26, "orbital_moments_μB": {"spins along a": {"Sc": -0.014, "Co1": 0.093, "Co2": 0.079}}}, "ground_state": {"method": "r²SCAN", "program": "dft", "energy_above_hull_meV_per_atom": 46, "magnetic_order": "ferromagnetic"}, "notes_on_the_results": {"notes": ["Spin–orbit coupling is added to the collinear state by second variation. In r²SCAN the spin moments within atomic spheres are Sc −0.38, Co1 1.98, Co2 1.85 μB.", "The crystal and its order are cubic, so to second order in the coupling no direction is favoured. The fourth-order constant that is left isn't calculated. In a metal it is usually some hundredths of a MJ/m³, but can be much more where an atom has a large orbital moment."]}, "run_times": {"this_property": ["r²SCAN single point with force-theorem magnetic anisotropy (6 atoms, 8×8×8 k-mesh, spin-polarised): 53 s on 4 vCPUs (Intel Xeon)."]}}